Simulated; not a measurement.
{"formula": "U3F12·H2O", "space_group": "Cm", "property": "magnetic ground state among collinear orders", "method": {"name": "r²SCAN+U (U = 1 eV on uranium)", "program": "dft", "known_error": "On oxides and halides of Ce and uranium we have tested it on only two measured magnets, which are too few to give its error."}, "notes": ["The moments are spins alone, and a site's is that within a sphere whose radius is about 0.4 of its atom's shortest bond.", "A label such as U1 counts that element's sites, in the structure's order.", "The values with spin–orbit coupling rest on a further run, with no atom moved and the spins started along c. All the others leave it out.", "The moments on uranium are the spins alone, without the orbital moment, which opposes the spin and is usually as large or larger. The real moments on uranium, and their order, may be quite different, or they may vanish.", "In our tests on UO₂, CeO₂ and CeF₃, the gap in r²SCAN+U was about 1 to 3 eV too narrow (against the measured gaps in Chen and Kaltsoyannis, J. Phys. Chem. C 126, 11426, 2022; Lukens et al., Chemical Science, 2023; and Itoh et al., Journal of Luminescence, 2009).", "With spin–orbit coupling a gap in r²SCAN+U is usually too narrow, so it needn't be nearer the real one than the gap without."], "caution": "Some of these results are doubtful; see the notes after them.", "values": {"magnetic_order": "ferromagnetic", "kind_of_order_is_decided_in_this_method": false, "net_moment_μB_per_formula_unit": 6.0, "magnetisation_T": 0.29, "site_moments_μB": {"U1": 1.68, "U2": 1.7, "U3": 1.69, "U4": 1.69}, "with_spin_orbit": {"sizes_of_spin_moments_μB": {"U": 1.59}, "net_spin_moment_μB_per_formula_unit": 5.68}, "without_it_on_the_same_k_points": {"sizes_of_spin_moments_μB": {"U": 1.69}, "net_spin_moment_μB_per_formula_unit": 6.0}, "list_of_orders": [{"order": "parallel spins", "energy_meV_per_magnetic_atom": 0}, {"order": "spins opposed in none of the U3–U4 pairs at 3.90 Å, none of the U2–U4 pairs at 4.12 Å, none of the U3–U4 pairs at 4.36 Å, all of the U1–U4 pairs at 4.42 Å and none of the U2–U3 pairs at 4.47 Å", "energy_meV_per_magnetic_atom": 0.3}, {"order": "spins opposed in none of the U3–U4 pairs at 3.90 Å, all of the U2–U4 pairs at 4.12 Å, all of the U3–U4 pairs at 4.36 Å, none of the U1–U4 pairs at 4.42 Å and none of the U2–U3 pairs at 4.47 Å", "energy_meV_per_magnetic_atom": 0.4}]}, "structure": {"cell": {"a": 12.227, "b": 11.832, "c": 8.546, "beta": 128.94}, "sites": [["U", "2a", 0, 0, 0], ["U", "2a", 0.3757, 0, 0.6792], ["U", "4b", 0.1053, 0.3108, 0.5127], ["U", "4b", 0.2383, 0.3282, 0.1197], ["O", "2a", 0.0134, 0, 0.7247], ["O", "2a", 0.3279, 0, 0.9234], ["H", "4b", 0.3461, 0.0659, 1.0044], ["H", "4b", 0.4919, 0.4345, 0.6411], ["F", "2a", 0.1908, 0, 0.336], ["F", "2a", 0.5866, 0, 0.4375], ["F", "2a", 0.6615, 0, 0.9022], ["F", "2a", 0.7676, 0, 0.266], ["F", "4b", 0.0074, 0.3632, 0.9274], ["F", "4b", 0.1263, 0.1513, 0.0501], ["F", "4b", 0.1805, 0.3063, 0.3321], ["F", "4b", 0.1763, 0.2644, 0.8279], ["F", "4b", 0.2303, 0.1468, 0.6053], ["F", "4b", 0.3224, 0.3836, 0.7483], ["F", "4b", 0.3949, 0.1759, 0.1981], ["F", "4b", 0.4229, 0.3868, 0.131], ["F", "4b", 0.449, 0.1157, 0.5538], ["F", "4b", 0.4506, 0.328, 0.4542]], "relaxed_in": "r²SCAN+U (U = 1 eV on uranium)", "starting_structure": "a measured one from the Crystallography Open Database"}, "ground_state": {"method": "r²SCAN+U", "program": "dft", "energy_above_hull_meV_per_atom": 0}, "notes_on_the_results": {"notes": ["By their coarse meshes of k-points, the list's energies can be several meV off.", "The lowest orders that were compared lie within 1 meV per magnetic atom of each other, so in this method the crystal would order only below about 10 K, if at all, unless other pairs of spins couple more strongly.", "The magnetic order is undecided, since the lowest states are too close to rank with confidence. One of them has a net moment of 4.0 μB per formula unit, and the values are for another. The pairs that F bridges at over 140° are U–F–U at 4.36 to 4.61 Å (147 to 177°).", "This is the lowest state found from 45 collinear starts. The list's distances and energies, per U, are from rougher runs with fewer k-points, on the structure relaxed from parallel spins. With the full k-points, and relaxed only where that promised a gain, the best other state lies 0.3 meV per U higher. The gap depends on the order: in r²SCAN+U and on the same k-points, another state, with a net moment of 4.0 μB per formula unit, has a gap that is 0.06 eV wider. In the rougher runs, an opposed order at +1.2 meV per U has a gap in r²SCAN+U that is 0.11 eV wider than parallel spins'. The list leaves out further states, from +0.4 up.", "The electrons with a U may settle in several states, and this is the lowest that a search found in this cell.", "The ground state's band edges weren't searched for again with spin–orbit coupling, so its gap with that may be too wide."]}}